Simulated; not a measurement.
{"formula": "C15H16N2OS", "space_group": "P2_1", "property": "band gap", "method": {"name": "HSE06, without phonons or spin–orbit coupling, but for the values that name the coupling", "program": "dft", "known_error": "In our tests on crystals of molecules or rare-gas atoms, HSE06's gap was 2 to 4.6 eV narrower than our G₀W₀'s and 3.8 narrower than one measured band gap, though 0.3 above one edge of absorption."}, "notes": ["Coordinates of k are in the reciprocal axes of the conventional cell."], "structure": {"cell": {"a": 5.2, "b": 10.934, "c": 11.374, "beta": 89.85}, "sites": [["C", "2a", 0.024, 0, 0.3827], ["C", "2a", 0.0612, 0.0729, 0.1496], ["C", "2a", 0.1358, 0.4936, 0.8171], ["C", "2a", 0.117, 0.6908, 0.1893], ["C", "2a", 0.1552, 0.4594, 0.6991], ["C", "2a", 0.1608, 0.8944, 0.7688], ["C", "2a", 0.2242, 0.0764, 0.3479], ["C", "2a", 0.2396, 0.1141, 0.2315], ["C", "2a", 0.1983, 0.8061, 0.6642], ["C", "2a", 0.3176, 0.4402, 0.9064], ["C", "2a", 0.3341, 0.6338, 0.2545], ["C", "2a", 0.379, 0.6841, 0.375], ["C", "2a", 0.4145, 0.8925, 0.6278], ["C", "2a", 0.4716, 0.4803, 0.0965], ["C", "2a", 0.4805, 0.5414, 0.2129], ["H", "2a", -0.0309, 0.9316, 0.7829], ["H", "2a", -0.0034, 0.4722, 0.5263], ["H", "2a", 0.0647, 0.64, 0.1109], ["H", "2a", 0.0765, 0.101, 0.0585], ["H", "2a", 0.0349, 0.803, 0.6044], ["H", "2a", -0.0487, 0.6999, 0.2482], ["H", "2a", 0.168, 0.7842, 0.1632], ["H", "2a", 0.2576, 0.3454, 0.9257], ["H", "2a", 0.2592, 0.7134, 0.6851], ["H", "2a", 0.3355, 0.7818, 0.3769], ["H", "2a", 0.3104, 0.4002, 0.6703], ["H", "2a", 0.3655, 0.1071, 0.4113], ["H", "2a", 0.2516, 0.64, 0.4391], ["H", "2a", 0.3928, 0.1742, 0.2023], ["H", "2a", 0.4238, 0.1699, 0.5956], ["H", "2a", 0.5118, 0.4334, 0.8684], ["O", "2a", 0.4069, 0.3922, 0.4396], ["N", "2a", 0.3212, 0.5098, 0.0139], ["N", "2a", 0.3445, 0.979, 0.7136], ["S", "2a", 0.3049, 0.8542, 0.9099]], "relaxed_in": "r²SCAN+rVV10", "starting_structure": "a measured one from the Crystallography Open Database"}, "values": {"band_gap_eV": 4.25, "gap_type": "direct", "valence_top_at": "zone-boundary point k = (0.5, 0, 0)", "conduction_bottom_at": "zone-boundary point k = (0.5, 0, 0)", "least_direct_gap_eV": 4.25, "band_gap_with_spin_orbit_eV": 4.25}, "ground_state": {"method": "r²SCAN+rVV10", "program": "dft", "energy_above_hull_meV_per_atom": 216, "band_gap_eV": 3.38, "magnetic_order": "none"}, "notes_on_the_results": {"notes": ["The valence bands are as high at the zone-boundary point k = (0.5, 0, 0.5), to within 0.01 eV.", "Spin–orbit coupling doesn't change the gap in r²SCAN on this structure, and so is taken not to change HSE06's.", "The remaining notes are on the crystal's structure and ground state.", "Its volume ends 10% smaller than in the measured structure from which it began. The calculation leaves out thermal and zero-point expansion."]}, "run_times": {"this_property": ["HSE06 single point with band energies (70 atoms, 8 k-points, bands at 5 k-points): 73 s on 32 vCPUs (Intel Xeon).", "r²SCAN single point, 2 runs (70 atoms): 11 s (16 k-points) and 29 s (72 k-points) on 16 vCPUs (Intel Xeon).", "r²SCAN single point with band energies, 2 runs (70 atoms, 16 k-points): 36 s (bands at 22 k-points) and 50 s (bands at 66 k-points) on 16 vCPUs (Intel Xeon).", "r²SCAN+SOC single point with band energies (70 atoms, 16 k-points, with a search for the band edges over many further k-points): 5.7 min on 16 vCPUs (Intel Xeon).", "Together these used 2.7 vCPU-hours.", "Of these, the runs added for a study of the band edges with spin–orbit coupling (methods run: r²SCAN, r²SCAN+SOC) used 2.1 vCPU-hours.", "A calculation may also rest on runs that weren't added for it."]}}